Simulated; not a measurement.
{"formula": "TlMnF3", "space_group": "Pm-3m", "property": "relaxed structure and formation energy", "method": {"name": "r²SCAN+U (U = 1.7 eV on Mn)", "program": "our DFT code", "known_error": "On oxides and halides with a U in our tests, it missed measured formation enthalpies by 0.03 eV per atom and volumes by 1% on average. Its competing phases and elements may have used any of our builds. Put on one zero, their energies agreed within 0.13 meV per atom in nine of ten, but about one magnetic run in fifty ended in another state."}, "notes": ["A learned potential took the relaxation's first steps, and DFT finished it. No distortion of lower symmetry was looked for, except any that an order of spins or orbitals brings, so the crystal may be unstable against one.", "The values with spin–orbit coupling rest on a further run, with no atom moved and the spins started along c. All the others leave it out. In our tests on six compounds, our DFT code and VASP differed by 0.01 eV per atom on average in the coupling's effect on the formation energy.", "The hull is built from a list of measured and predicted phases of these elements, in the same method. Most of those were relaxed by a learned potential and then loosely by DFT, which in a few left the potential's cell as it was.", "The energies of the metals with a U, and of O₂, F₂ and Cl₂, each have a shift that is fitted to measured formation enthalpies.", "In our tests on fluorides of Cr and Co, the method favoured the metal's higher valence by about 0.2 eV per metal atom, which bears on the energy above the hull.", "The formation energy is relative to hcp Tl, Mn's fitted energy and F₂'s fitted energy.", "The relaxed crystal is itself among the listed phases, one from the Materials Project.", "Its gap is called direct or indirect in the zone of the magnetic cell, which is twice as large as the crystal's primitive cell and folds its bands.", "In our tests on five chlorides and bromides, the gap in r²SCAN with a U was up to 1.5 eV too narrow. We have tested no fluoride, whose gap may be several eV too narrow.", "With spin–orbit coupling a gap in r²SCAN+U is usually too narrow, so it needn't be nearer the real one than the gap without.", "r²SCAN+U can choose the wrong magnetic order, or give one to a crystal that really has none."], "structure": {"cell": {"a": 4.242}, "sites": [["Tl", "1a", 0, 0, 0], ["Mn", "1b", 0.5, 0.5, 0.5], ["F", "3c", 0, 0.5, 0.5]], "relaxed_in": "r²SCAN+U (U = 1.7 eV on Mn)", "before_relaxation": {"source": "a calculated one from the Materials Project", "space_group": "Pm-3m", "cell": {"a": 4.235}, "sites": [["Tl", "1a", 0, 0, 0], ["Mn", "1b", 0.5, 0.5, 0.5], ["F", "3c", 0, 0.5, 0.5]]}}, "values": {"formation_energy_eV_per_atom": -2.581, "energy_above_hull_meV_per_atom": 0, "band_gap_eV": 3.41, "gap_is_direct": false, "least_direct_gap_eV": 3.48, "density_g_per_cm3": 6.88, "volume_Å3_per_atom": 15.26, "magnetic_order": "antiferromagnetic", "kind_of_order_is_decided_in_this_method": true, "net_moment_μB_per_formula_unit": 0.0, "formation_energy_with_spin_orbit_eV_per_atom": -2.54, "band_gap_with_spin_orbit_eV": 3.2, "dimensions_of_bonding": 3, "is_polar": false, "nearest_neighbours_Å": {"Mn–F": 2.12, "Tl–F": 3.0}, "neighbours": {"Tl": "12 F at 3.00 Å [TlF₁₂ cuboctahedron]", "Mn": "6 F at 2.12 Å [MnF₆ octahedron]", "F": "2 Mn at 2.12 Å (180° apart) and 4 Tl at 3.00 Å"}, "shortest_distances_of_other_pairs_Å": {"Tl–Mn": 3.67}, "lowest_mixture_of_other_formulas": [{"formula": "Tl3Mn2F7", "space_group": "I4/mmm", "share_of_atoms": 0.8, "formation_energy_eV_per_atom": -2.456, "structure_is_from": "Alexandria"}, {"formula": "MnF2", "space_group": "P4_2/mnm", "share_of_atoms": 0.2, "formation_energy_eV_per_atom": -2.953, "structure_is_from": "the Materials Project"}], "energy_above_that_mixture_meV_per_atom": -25}, "measured": ["Measured: density 6.79 g/cm³ (cubic perovskite)."], "notes_on_the_results": {"notes": ["Through its 12 F, Tl shares faces with 6 Tl and 8 Mn, and corners with 12 Tl. Through its 6 F, Mn shares faces with 8 Tl, and corners with 6 Mn (Mn–F–Mn 180°).", "No other structure of this formula was found to lie lower.", "Occupations of the d shells' natural orbitals, out of 1 for each spin, with U = 1.7 eV on Mn: Mn, majority 1.00 × 3, 0.99 × 2 and minority 0.07 × 2, 0.02 × 3."]}, "run_times": {"relaxation_and_ground_state": ["Our DFT code, r²SCAN+U single point, 6 runs (spin-polarised): from 4 s (5 atoms, 108 k-points) to 8 s (10 atoms, 64 k-points, light settings) on 4 vCPUs, summing to 31 s.", "Our DFT code, r²SCAN+U relaxation, 2 runs (5 atoms, spin-polarised): 7 s (500 k-points, 2 steps) and 15 s (108 k-points, 5 steps) on 4 vCPUs (Intel Xeon).", "Our DFT code, r²SCAN+U relaxation (10 atoms, 6×6×6 k-mesh, spin-polarised, 4 steps): 6 s on 16 vCPUs (AMD EPYC).", "Our DFT code, r²SCAN+U single point with band energies, 4 runs (10 atoms, spin-polarised): from 6 s (4×4×4 k-mesh, bands at 8 k-points) to 10 s (6×6×6 k-mesh, bands at 32 k-points) on 4 vCPUs, summing to 34 s.", "Our DFT code, r²SCAN+U+SOC single point with band energies (10 atoms, 4×4×4 k-mesh, bands at 8 k-points): 18 s on 4 vCPUs (AMD EPYC).", "Our DFT code, r²SCAN+U+SOC single point with band energies (10 atoms, 4×4×4 k-mesh, with a search for the band edges over many further k-points): 8 s on 16 vCPUs (AMD EPYC).", "Together these used 11 vCPU-minutes."]}}